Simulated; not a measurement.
{"formula": "CsSnPS4", "space_group": "Pnma", "property": "lattice thermal conductivity", "of": {"temperature_K": 300}, "method": {"name": "harmonic phonons by finite displacements in r²SCAN+rVV10", "program": "Our DFT code for the forces and phonopy 4.13 for the interpolation, with our own scripts for the force constants and sums", "known_error": "In our tests of r²SCAN, 11 of 136 crystals with a measured structure had an imaginary mode, and in 7 crystals whose lowest mode was at 20i to 73i cm⁻¹, VASP's lay within 9 cm⁻¹ of it."}, "notes": ["The values leave out spin–orbit coupling.", "The remaining notes are on the crystal's structure and ground state.", "The gap in r²SCAN+rVV10 is typically 20 to 30% too narrow, by our tests."], "caution": "Some of these results are doubtful; see the notes after them.", "structure": {"cell": {"a": 18.311, "b": 6.667, "c": 6.194}, "sites": [["Cs", "4c", 0.204, 0.25, 0.1156], ["Sn", "4c", 0.5009, 0.25, 0.7867], ["P", "4c", 0.4043, 0.25, 0.3093], ["S", "4c", 0.0169, 0.25, 0.1445], ["S", "4c", 0.3522, 0.25, 0.5955], ["S", "8d", 0.1217, 0.4992, 0.6351]], "relaxed_in": "r²SCAN+rVV10", "starting_structure": "a calculated one from the Materials Project"}, "values": {"conductivity_W_per_m_K": null}, "ground_state": {"method": "r²SCAN+rVV10", "program": "our DFT code", "energy_above_hull_meV_per_atom": 16, "magnetic_order": "none"}, "notes_on_the_results": {"notes": ["No conductivity was calculated, since the Boltzmann equation needs every phonon to be real.", "There are imaginary modes at 4 of the 8 wavevectors that were calculated. The lowest calculated mode is 39i cm⁻¹ at Γ. It has 60% of its kinetic energy on S and 36% on Sn, and moves the atoms mostly along b. S moves furthest. So the crystal would distort at 0 K, unless zero-point motion prevents it. Heat can make such a structure stable, which harmonic phonons can't show.", "The remaining notes are on the crystal's structure and ground state.", "The crystal's relaxation moved far from the starting structure."]}, "run_times": {"this_property": ["Our DFT code, r²SCAN+rVV10 single point, 110 runs: from 19 s (28 atoms, 64 k-points) to 1.9 min (56 atoms, 32 k-points) on 16 vCPUs, summing to 87 min.", "Our DFT code, r²SCAN DFPT permittivity and Born charges with their ground state (28 atoms, 18 k-points, further k-points of its own for the field's response): 93 s on 16 vCPUs (AMD EPYC).", "phonopy, phonon spectrum and thermal properties from given force constants (28 atoms): 4 s on 4 vCPUs (AMD EPYC).", "phonopy, phonon density of states from given force constants (28 atoms): 2 s on 4 vCPUs (AMD EPYC).", "Together these used 24 vCPU-hours."]}}